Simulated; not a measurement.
{"formula": "TiC", "space_group": "Fm-3m", "property": "relaxed structure and ground state", "method": {"name": "r²SCAN", "program": "ABINIT 10.8.3", "in_general": "The crystal is relaxed with density functional theory in ABINIT, a plane-wave PAW code, using r²SCAN, a meta-GGA functional, with spin. DFT starts from a learned potential's guess (PET-MAD or PET-OMat) where that lies near the starting structure, and from the starting structure too where the guess goes far. A few collinear magnetic orders are tried wherever a moment survives, and the relaxation keeps the starting symmetry unless such an order lowers it. All this is at 0 K, for perfectly ordered crystals, without zero-point energy, spin–orbit coupling, a Hubbard U or long-range dispersion forces. ABINIT's PAW files are the JTH set, which was made with PBE."}, "values": {"volume_Å3_per_atom": 10.19, "density_g_per_cm3": 4.88, "formation_energy_eV_per_atom": -0.957, "band_gap_eV": 0.0, "magnetic_order": "none"}, "structure": {"cell": {"a": 4.335}, "sites": [["Ti", "4a", 0, 0, 0], ["C", "4b", 0.5, 0.5, 0.5]], "relaxed_in": "r²SCAN", "starting_structure": "a measured one from the Crystallography Open Database", "before_relaxation": {"space_group": "Fm-3m", "cell": {"a": 4.328}, "sites": [["Ti", "4a", 0, 0, 0], ["C", "4b", 0.5, 0.5, 0.5]]}}, "measured": ["Measured at an unlisted temperature: a = 4.328 Å (Acta Chemica Scandinavica A 32, 89, 1978; COD 9012564). The relaxed volume is 0.5% larger."], "notes_on_the_results": {"notes": ["Relaxed TiC: space group Fm-3m, 2 atoms in the primitive cell, 10.19 Å³ per atom, 4.88 g/cm³", "Neighbours: Ti has 6 C at 2.17 Å and 12 Ti at 3.07 Å [TiC₆ octahedron]. C has 6 Ti at 2.17 Å.", "Formation energy: −0.957 eV per atom, from ω-Ti (space group P6/mmm, lower in r²SCAN than its usual form) and graphite (space group P6_3/mmc).", "Magnetism: no moments. No lower state came from starting with parallel spins.", "Band gap (r²SCAN): none, so it is a metal. Its electrons could fill whole bands, but these overlap the next by at least 1.30 eV. The density of states at the Fermi level, averaged over about 0.1 eV, is 0.13 per eV per atom."]}, "run_times": {"this_calculation": ["ABINIT, r²SCAN single point, 3 runs (2 atoms, light settings): from 28 s (12×12×12 k-mesh) to 49 s (12×12×12 k-mesh, spin-polarised) on 16 vCPUs (AMD EPYC), summing to 1.9 min.", "The learned potential PET-OMat, finite-difference Hessian to precondition DFT's relaxation, 2 runs (2 atoms): 10 to 12 s each on 4 vCPUs.", "ABINIT, r²SCAN relaxation, 2 runs (2 atoms, 2 steps): 63 s (17×17×17 k-mesh) and 72 s (13×13×13 k-mesh) on 16 vCPUs (AMD EPYC).", "ABINIT, r²SCAN single point with band energies (2 atoms, 13×13×13 k-mesh, bands at 177 k-points): 42 s on 16 vCPUs (AMD EPYC).", "Together these used 79 vCPU-minutes."]}}